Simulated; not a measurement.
{"formula": "Ba3V2S8", "space_group": "R-3m", "property": "Seebeck coefficient against doping and temperature", "of": {"carriers": "holes"}, "method": {"name": "Boltzmann equation at a constant relaxation time, on r²SCAN's bands with spin–orbit coupling and without rVV10", "program": "The DFT code and BoltzTraP2 26.3.1", "known_error": "In our only tests with gaps over 1 eV in r²SCAN, on three oxides and TiCoSb, whose gaps reach 2.2 eV, it fell short of all 14 measured coefficients, typically by a third. Our checks add no k-points between the lines that a note describes, so a value can occasionally be off by several times what they show, above all where many bands cross near an edge, as in a supercell."}, "notes": ["Each mass is that of one parabolic band with as many holes and the same conductivity or Seebeck coefficient.", "While one sign of carrier conducts, the coefficient depends on how the relaxation time changes with energy, and not on its length. The second set of values has scattering in proportion to the density of states, which in doped crystals missed measurements by more, nearly always falling short, and sometimes had the wrong sign.", "Doping only moves the Fermi level in the static crystal's bands, which is crude at 10²¹ per cm³. Phonon drag and polarons are left out, and whether the crystal can be so doped or so heated isn't calculated.", "The remaining notes are on the crystal's structure and ground state.", "The gap in r²SCAN+rVV10 is typically 20 to 30% too narrow, by our tests."], "caution": "Some of these results are doubtful; see the notes after them.", "values": {"net_doping_per_cm3": [1e+18, 1e+19, 1e+20, 1e+21], "seebeck_coefficient_microvolt_per_K": {"300 K": [528, 331, 151, 81], "600 K": [658, 461, 273, 130], "900 K": [729, 533, 339, 163]}, "seebeck_coefficient_with_scattering_by_density_of_states_microvolt_per_K": {"300 K": [490, 292, 92, 18], "600 K": [567, 369, 175, 46], "900 K": [633, 436, 241, 82]}, "seebeck_coefficient_by_axis_microvolt_per_K": {"a": {"300 K": [523, 326, 143, 71], "600 K": [643, 445, 258, 121], "900 K": [717, 521, 327, 158]}, "c": {"300 K": [854, 652, 408, 117], "600 K": [801, 602, 394, 164], "900 K": [791, 597, 396, 183]}}, "conductivity_over_relaxation_time_1e18_per_ohm_m_s": {"300 K": [0.037, 0.37, 3.4, 23], "600 K": [0.028, 0.28, 2.7, 21], "900 K": [0.023, 0.22, 2.2, 19]}, "conductivity_over_relaxation_time_by_axis_1e18_per_ohm_m_s": {"a": {"300 K": [0.055, 0.54, 4.9, 27], "600 K": [0.038, 0.38, 3.5, 25], "900 K": [0.028, 0.28, 2.7, 22]}, "c": {"300 K": [0.0017, 0.018, 0.33, 14], "600 K": [0.0083, 0.084, 0.93, 14], "900 K": [0.011, 0.11, 1.1, 12]}}, "undoped_seebeck_coefficient_microvolt_per_K": {"900 K": 568}, "undoped_seebeck_coefficient_with_scattering_by_density_of_states_microvolt_per_K": {"900 K": 764}, "undoped_seebeck_coefficient_by_axis_microvolt_per_K": {"a": {"900 K": 637}, "c": {"900 K": 287}}, "undoped_conductivity_over_relaxation_time_1e18_per_ohm_m_s": {"900 K": 0.0017}, "undoped_conductivity_over_relaxation_time_by_axis_1e18_per_ohm_m_s": {"a": {"900 K": 0.002}, "c": {"900 K": 0.001}}, "undoped_carriers_of_each_sign_per_cm3": {"900 K": 6e+16}, "fermi_level_below_the_valence_band_top_eV": {"300 K": [-0.1, -0.04, 0.04, 0.17], "600 K": [-0.27, -0.15, -0.02, 0.15], "900 K": [-0.46, -0.29, -0.1, 0.11]}, "conductivity_mass_in_electron_masses": {"300 K": [0.76, 0.76, 0.84, 1.2], "600 K": [1.0, 1.0, 1.1, 1.3], "900 K": [1.3, 1.3, 1.3, 1.5]}, "seebeck_mass_in_electron_masses": {"300 K": [1.3, 1.3, 1.3, 2.8], "600 K": [1.8, 1.8, 1.9, 2.5], "900 K": [2.1, 2.1, 2.1, 2.3]}, "highest_power_factor_over_relaxation_time_1e10_W_per_m_K2_s": {"300 K": 15, "600 K": 36, "900 K": 50}, "doping_at_that_power_factor_per_cm3": {"300 K": 1e+21, "600 K": 1e+21, "900 K": 1e+21}, "seebeck_coefficient_at_that_power_factor_microvolt_per_K": {"300 K": 81, "600 K": 132, "900 K": 163}, "with_a_coefficient_of_at_least_100_microvolt_per_K": {"highest_power_factor_over_relaxation_time_1e10_W_per_m_K2_s": {"300 K": 13}, "doping_at_that_power_factor_per_cm3": {"300 K": 5e+20}, "seebeck_coefficient_at_that_power_factor_microvolt_per_K": {"300 K": 100}}, "gap_of_these_bands_eV": 1.48}, "structure": {"cell": {"a": 6.659, "c": 26.192}, "sites": [["Ba", "3a", 0, 0, 0], ["Ba", "6c", 0, 0, 0.2096], ["V", "6c", 0, 0, 0.4077], ["S", "6c", 0, 0, 0.3265], ["S", "18h", 0.1613, 0.8387, 0.1043]], "relaxed_in": "r²SCAN+rVV10", "starting_structure": "a calculated one from the Open Quantum Materials Database"}, "ground_state": {"method": "r²SCAN+rVV10", "program": "dft", "energy_above_hull_meV_per_atom": 0, "magnetic_order": "none"}, "notes_on_the_results": {"notes": ["The bands have a gap of 1.48 eV, against a gap of 1.48 eV without spin–orbit coupling.", "Within 0.3 eV of their top, the valence bands have maxima at Γ (one valley), at the zone-boundary point k = (0, 0, 1.5) (one valley, 0.09 eV lower), at the zone-boundary point k = (0, 0, 1.5) (one valley, 0.13 eV lower) and at the zone-boundary point k = (0, 0, 1.5) (one valley, 0.30 eV lower). Here k is in the reciprocal axes of the conventional cell. Valleys with a barrier of under 15 meV between them count as one. Where two bands cross, the interpolation can make the crossing look like a valley.", "The sums count the calculated bands' states within 1.2 eV of the band edges, with BoltzTraP2's limit on the Fermi function's argument (fd._FD_XMAX) set to 60. For the second set, our script finds the mean squared velocity at each energy in bins of 0.005 meV, on up to eight randomly shifted k-meshes.", "BoltzTraP2 interpolated the bands from 326 k-points that symmetry leaves distinct, and misses further points near the edges by about 1 meV. The crystal's lattice planes lie up to 8.7 Å apart, so each k-point near a band edge was put on a line of 16 across the zone, at right angles to those planes. As a check, the sums were repeated with lines of half as many, and with a Fourier series that is smoother from one line to the next, each time with other random shifts. That changes the given tables of Seebeck coefficients and conductivities by 2% or less, with a coefficient's size taken as at least 86 μV/K and at most 500.", "The undoped values hang on the gap, and the coefficient above all on the assumption that electrons and holes have the same relaxation time. At 900 K they hold only for a perfect crystal, since a real one's defects can outnumber so few carriers. At 300 and 600 K so few carriers cross the gap that they aren't given.", "The values without an axis are for grains of all orientations side by side. It can conduct under 5% as well along c as it does at best, so the coefficient there is of little use, and a few carriers of the other sign can set it.", "The highest power factor is sought among the dopings of 10¹⁷ to 10²¹ per cm³ that give the coefficient the carriers' own sign, and leave the Fermi level within 0.5 eV of the gap. At 300 and 900 K it is still rising at one of those limits. At 300 K its coefficient is under 100 μV/K in size, so the carriers' own conduction of heat would leave a poor thermoelectric."]}, "run_times": {"this_property": ["r²SCAN single point, 2 runs (13 atoms): 4 s (36 k-points) and 9 s (196 k-points) on 4 vCPUs (AMD EPYC).", "r²SCAN single point with band energies, 3 runs (13 atoms, 36 k-points): from 6 s (bands at 11 k-points) to 10 s (bands at 38 k-points) on 4 vCPUs (AMD EPYC), summing to 26 s.", "r²SCAN+SOC single point with band energies, 3 runs (13 atoms, 36 k-points): from 11 s (bands at 20 k-points) to 32 s (bands at 106 k-points) on 16 vCPUs (AMD EPYC), summing to 56 s.", "r²SCAN+SOC single point with band energies (13 atoms, 36 k-points, bands at 218 k-points): 1.8 min on 16 vCPUs (Intel Xeon).", "BoltzTraP2, band interpolation and Boltzmann transport, 3 runs (13 atoms, 14 bands): from 18 s (326 irreducible k-points) to 24 s (206 irreducible k-points) on 4 vCPUs (AMD EPYC), summing to 65 s.", "BoltzTraP2, band interpolation and search for valleys (13 atoms, 14 bands, 114 irreducible k-points): 2 s on 4 vCPUs (AMD EPYC).", "Together these used 51 vCPU-minutes."]}}